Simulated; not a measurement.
{"formula": "SrLaZnRuO6", "space_group": "Pc", "property": "band gap and magnetic moments under pressure", "method": {"name": "r²SCAN, from cells of slightly less and more volume with the shape and atoms relaxed, at 0 K", "program": "dft", "known_error": "In our tests of r²SCAN on nine mostly stiff crystals without moments, the gap's dE/d ln V was on average 1.0 eV from the measured one and its dE/dP 7 meV per GPa, though a soft crystal's error per GPa can be many times that, and those tests say nothing of a magnet's slopes."}, "notes": ["The remaining notes are on the crystal's structure and ground state.", "r²SCAN can choose the wrong magnetic order, or give one to a crystal that really has none."], "caution": "Some of these results are doubtful; see the notes after them.", "values": {"gap_slope_with_pressure_meV_per_GPa": -1.6, "gap_slope_with_log_volume_eV": 0.25, "least_direct_gap_slope_with_log_volume_eV": 0.22, "log_moment_slope_with_log_volume": 0.13, "hydrostatic_bulk_modulus_GPa": 155}, "structure": {"cell": {"a": 5.588, "b": 5.617, "c": 9.661, "beta": 125.26}, "sites": [["Sr", "2a", 0, 0.2193, 0], ["La", "2a", 0.4882, 0.2883, 0.5012], ["Zn", "2a", 0.7449, 0.2446, 0.2506], ["Ru", "2a", 0.2448, 0.2488, 0.75], ["O", "2a", 0.0073, 0.4623, 0.7838], ["O", "2a", 0.0833, 0.0323, 0.2892], ["O", "2a", 0.42, 0.4791, 0.2128], ["O", "2a", 0.4849, 0.0457, 0.7101], ["O", "2a", 0.5497, 0.2673, 0.9919], ["O", "2a", 0.9237, 0.2389, 0.5072]], "relaxed_in": "r²SCAN", "starting_structure": "a calculated one from the Materials Project"}, "ground_state": {"method": "r²SCAN", "program": "dft", "energy_above_hull_meV_per_atom": 0, "band_gap_eV": 1.49, "magnetic_order": "antiferromagnetic"}, "notes_on_the_results": {"notes": ["With 2% less and more volume (steps of 0.02 in ln V), and the shape and atoms relaxed, in the same magnetic order, the pressure changes by +3.26 and −2.95 GPa, which is a bulk modulus of 155 GPa. Each 1% of volume changes a by 0.25%, b by 0.45% and c by 0.28%, and the angles too.", "The r²SCAN gap changes by −8 meV when squeezed and by +3 meV when stretched, so dE/d ln V is 0.25 eV and dE/dP is −1.6 meV per GPa. The two sides differ, so that slope is rough.", "The least direct gap changes by −5 meV when squeezed and by +3 meV when stretched, so its dE/d ln V is 0.22 eV and its dE/dP is −1.4 meV per GPa.", "The integral of the spin density's size, which is 0.30 μB per atom, changes by −0.27% when squeezed and by +0.26% when stretched, so d ln m/d ln V is 0.13.", "A slope of under 1 eV in the volume is within the method's error, so even its sign is unsure.", "The remaining notes are on the crystal's structure and ground state.", "Without a U, the gap in r²SCAN of a compound with moments on an open d shell can be several times too narrow.", "The ground state leaves out spin–orbit coupling, which is strong on Ru, and can change or remove the moments, and with them the order and any gap."]}, "run_times": {"this_property": ["r²SCAN relaxation in a fixed cell, 7 runs (40 atoms, 75 k-points, spin-polarised): from 68 s (4 steps) to 2.2 min (5 steps) on 16 vCPUs (AMD EPYC), summing to 12 min.", "r²SCAN single point with band energies, 3 runs (40 atoms, 75 k-points, bands at 40 k-points, spin-polarised): 94 s to 2.0 min each on 16 vCPUs (AMD EPYC), summing to 5.2 min.", "Together these used 4.7 vCPU-hours."]}}